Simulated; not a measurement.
{"formula": "Sn4BiSb", "space_group": "Pmmm", "property": "Mössbauer parameters", "of": {"nucleus": "121Sb"}, "method": {"name": "r²SCAN+rVV10", "program": "dft", "known_error": "In our tests its isomer shifts missed 16 measured ones by 0.5 mm/s on average, and its quadrupole couplings missed 83 measured ones of various elements, three of them Sb's, by 10% in the median."}, "notes": ["The parameters are for atoms at rest. Velocities are for the γ ray of 37.13 keV. The coupling is eQVzz, for the ground level's tabulated quadrupole moment Q of −543 mb (Stone, IAEA, INDC(NDS)-0833, 2021).", "The isomer shift is against InSb, from the density at the nucleus by a straight line that is fitted to the measured shifts of 16 sites. In our tests that line put InSb itself at +0.47 mm/s, and not at zero. How well it ranks similar crystals hasn't been tested.", "Spin–orbit coupling is left out, which can move the gradients at and beside Sn, Bi and Sb. In our tests it moved some heavy elements' by next to nothing, and Bi's in Bi₂Se₃ by over half."], "caution": "Some of these results are doubtful; see the notes after them.", "structure": {"cell": {"a": 3.081, "b": 5.619, "c": 9.863}, "sites": [["Sn", "2q", 0, 0, 0.3385], ["Sn", "2r", 0, 0.5, 0.1754], ["Bi", "1a", 0, 0, 0], ["Sb", "1g", 0, 0.5, 0.5]], "relaxed_in": "r²SCAN+rVV10", "starting_structure": "a calculated one from the Alexandria database"}, "values": {"sites": {"Sb": {"isomer_shift_mm_per_s": -2.92, "quadrupole_coupling_mm_per_s": 0.53}}}, "ground_state": {"method": "r²SCAN+rVV10", "program": "dft", "energy_above_hull_meV_per_atom": 115, "magnetic_order": "none"}, "notes_on_the_results": {"notes": ["At Sb, a coarser mesh of k-points changes the quadrupole coupling by 0.22 mm/s.", "So its gradient, in 10²¹ V/m², isn't given as a value: Vzz = −1.21 along a (towards a neighbouring Sb) and η = 0.17.", "By Löwdin's projections, Sb's valence shell holds 1.77 s and 3.13 p electrons, of which the p orbital along the axis of Vzz holds 1.07 electrons, and the two across it 1.03 each on average. These counts move charge from anions to cations, so they compare only between sites with like neighbours, and to about 0.03 electron. In our tests an imbalance of under 0.2 electron followed the gradient poorly. In a few test crystals an s electron was worth about −19 mm/s of shift, and a p electron +1.", "The remaining notes are on the crystal's structure and ground state.", "The crystal's relaxation began in space group P2/m with 6 atoms in the primitive cell, and ended within 0.03 Å of the higher symmetry of space group Pmmm."]}, "run_times": {"this_property": ["r²SCAN+rVV10 single point with electric field gradients, 2 runs (6 atoms): 19 s (1,120 k-points) and 29 s (2,280 k-points) on 16 vCPUs (AMD EPYC).", "r²SCAN+rVV10 single point (6 atoms, 504 k-points): 11 s on 16 vCPUs (AMD EPYC).", "Together these used 16 vCPU-minutes."]}}